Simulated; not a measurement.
{"material": "amorphous Al₀.₆Si₀.₄O₁.₇ on InGaP₂", "family": "amorphous insulators on silicon, germanium and other cubic channels", "design": {"channel": "InGaP2", "host": "Al", "guest": "Si", "share": 0.4, "nitrogen": 0}, "what": "one cell of amorphous Al₀.₆Si₀.₄O₁.₇", "formula": "Al26O73Si17", "method": "Quenched from the melt with the learned potential PET-MAD, which also gave the vibrations, and relaxed with its cell in r²SCAN (our DFT code). The gap with vibrations is from one snapshot, so its difference from the gap at rest is noisy. A gap is at Γ. It passes over one filled level for every 20 anions, and up to as many empty ones that are spread over fewer than ten atoms. The optical permittivity is from r²SCAN in VASP.", "check_against_measurements": {"summary": "This method failed its check, against internal photoemission from one group on 12 channels and photoemission from seven groups on silicon. Between channels, a change in the insulator's conduction edge over the channel's valence edge was 0.68 eV off (root mean square), where 0.5 was allowed and predicting no change gives 0.70. A change of insulator was 0.69 eV off for electrons, against 0.64, and 0.87 for holes, against 0.92. Without silica, both were about twice as far off as predicting no change. Against internal photoemission, the conduction edges of insulators other than silica lay 0.5 eV too low on silicon, on average, and 0.5 eV too high on germanium. Barriers for holes were 0.7 eV too high on average, and Al₂O₃'s and HfO₂'s on silicon 0.9 to 2.3 eV too high. Nine of the alloy channels weren't compared, SiGe among them. The channel's gap, which the barrier for electrons subtracts, is unchecked, as are the density, the permittivity and the bonds.", "properties": {}}, "caveats": ["By our own rule, a cell is partly crystallised if its cations' strongest Bragg peak is over half a perfect crystal's. Glassy ones have 0.15 to 0.4 of it, and some lie between.", "The hybrid's gaps of these glasses can miss those of real films by about 2 eV either way. Silica's is 9.9 eV against a measured 8.9 (Afanas'ev and Stesmans, 2000)."], "quench_ps": 13.8, "partly_crystallised": false, "density_g_cm3": 2.517, "optical_permittivity_zz": 2.374, "gap_ev": {"r2scan": 4.791, "hse06": 5.903, "dielectric_dependent_pbe0": 8.409, "dielectric_dependent_pbe0_with_vibrations": 8.088}, "cations": {"Al": {"anions_around": 4.192, "median_bond_angstrom": 1.792}, "Si": {"anions_around": 4.0, "median_bond_angstrom": 1.613}}, "largest_force_left_ev_angstrom": 0.032, "structure_from_learned_potential": {"lattice_angstrom": [[11.629, 0.0, 0.0], [0.0, 11.629, 0.0], [0.0, 0.0, 11.629]], "sites_fractional": [["O", 0.1148, 0.052, 0.1271], ["Al", 0.4734, 0.3662, 0.2246], ["O", 0.4308, 0.2607, 0.9674], ["O", 0.6558, 0.1383, 0.6825], ["Al", 0.0564, 0.2648, 0.93], ["O", 0.8682, 0.007, 0.1023], ["Si", 0.9424, 0.8797, 0.3896], ["Si", 0.1067, 0.6533, 0.7826], ["Si", 0.698, 0.4715, 0.5937], ["O", 0.2873, 0.34, 0.7643], ["O", 0.0211, 0.409, 0.9057], ["Al", 0.3051, 0.5923, 0.9002], ["O", 0.0487, 0.4189, 0.172], ["Si", 0.4576, 0.1701, 0.0682], ["O", 0.894, 0.0919, 0.6144], ["Si", 0.0661, 0.5549, 0.2053], ["Al", 0.2044, 0.9603, 0.3733], ["Al", 0.9093, 0.9413, 0.6501], ["O", 0.6233, 0.9829, 0.2394], ["Si", 0.147, 0.5498, 0.4549], ["O", 0.124, 0.7544, 0.6965], ["O", 0.7183, 0.3362, 0.6335], ["O", 0.5393, 0.0694, 0.0214], ["O", 0.225, 0.5756, 0.7632], ["O", 0.7075, 0.9136, 0.9689], ["Si", 0.3782, 0.8412, 0.998], ["O", 0.6467, 0.0188, 0.5072], ["O", 0.0576, 0.9458, 0.3482], ["Si", 0.8313, 0.8878, 0.0443], ["O", 0.8229, 0.5161, 0.5558], ["O", 0.616, 0.474, 0.4811], ["Si", 0.2943, 0.1327, 0.5387], ["O", 0.9654, 0.8544, 0.5309], ["O", 0.2608, 0.0948, 0.41], ["O", 0.3065, 0.4661, 0.9812], ["O", 0.148, 0.7722, 0.1331], ["O", 0.2431, 0.6323, 0.5174], ["Al", 0.8488, 0.6985, 0.2163], ["Si", 0.2448, 0.0155, 0.1227], ["O", 0.3338, 0.1185, 0.1119], ["O", 0.9476, 0.2012, 0.2521], ["Al", 0.579, 0.592, 0.8174], ["Al", 0.0449, 0.7396, 0.029], ["O", 0.9372, 0.8263, 0.9789], ["Al", 0.9254, 0.323, 0.1512], ["Al", 0.1109, 0.8571, 0.5941], ["Si", 0.718, 0.4174, 0.9247], ["O", 0.4749, 0.8604, 0.1039], ["O", 0.8323, 0.9606, 0.3804], ["O", 0.6127, 0.5052, 0.9328], ["O", 0.9351, 0.3374, 0.4654], ["Al", 0.5472, 0.0343, 0.621], ["O", 0.4546, 0.6386, 0.4396], ["O", 0.1804, 0.1424, 0.6139], ["Al", 0.0537, 0.1172, 0.6866], ["Al", 0.8623, 0.2616, 0.3616], ["O", 0.976, 0.635, 0.1325], ["O", 0.815, 0.4746, 0.8445], ["O", 0.9856, 0.5907, 0.7719], ["O", 0.4048, 0.4818, 0.5886], ["Al", 0.3129, 0.3259, 0.9075], ["Al", 0.4797, 0.8001, 0.7484], ["O", 0.2718, 0.9252, 0.0189], ["Al", 0.6049, 0.959, 0.0929], ["Al", 0.3791, 0.3407, 0.6513], ["O", 0.4256, 0.6069, 0.8035], ["O", 0.3389, 0.2694, 0.5161], ["O", 0.4071, 0.8451, 0.8681], ["O", 0.9563, 0.3851, 0.6864], ["O", 0.3957, 0.7474, 0.6332], ["O", 0.8094, 0.3611, 0.2532], ["Si", 0.4832, 0.5104, 0.4674], ["O", 0.771, 0.5755, 0.2238], ["Al", 0.2219, 0.4019, 0.1005], ["Al", 0.3042, 0.3427, 0.3799], ["O", 0.4053, 0.0725, 0.5976], ["O", 0.9183, 0.7585, 0.33], ["O", 0.8071, 0.8918, 0.7386], ["O", 0.0564, 0.9654, 0.6873], ["O", 0.1986, 0.5597, 0.1457], ["Al", 0.3599, 0.7588, 0.4792], ["O", 0.7776, 0.7995, 0.136], ["Al", 0.9764, 0.1013, 0.1377], ["Al", 0.3348, 0.6061, 0.657], ["O", 0.7542, 0.1728, 0.4136], ["Al", 0.6848, 0.8746, 0.8142], ["O", 0.0423, 0.1753, 0.8179], ["Al", 0.7558, 0.1244, 0.56], ["O", 0.1913, 0.2891, 0.0003], ["O", 0.5646, 0.9254, 0.7229], ["O", 0.3451, 0.7179, 0.243], ["O", 0.3119, 0.3571, 0.2191], ["Si", 0.9467, 0.4605, 0.8039], ["O", 0.4326, 0.8646, 0.4003], ["O", 0.0895, 0.5977, 0.3336], ["Si", 0.6382, 0.2709, 0.7305], ["O", 0.2231, 0.8609, 0.4913], ["O", 0.5116, 0.2315, 0.1812], ["O", 0.0417, 0.5327, 0.5418], ["O", 0.1313, 0.6766, 0.92], ["Si", 0.2574, 0.6915, 0.1442], ["O", 0.7744, 0.4042, 0.0564], ["O", 0.1948, 0.4265, 0.4207], ["Al", 0.4142, 0.855, 0.2564], ["O", 0.4418, 0.4115, 0.3725], ["O", 0.6837, 0.2963, 0.8604], ["Al", 0.6994, 0.0224, 0.3612], ["O", 0.5085, 0.3009, 0.7081], ["O", 0.6092, 0.7401, 0.8144], ["O", 0.3344, 0.7008, 0.0199], ["Si", 0.9398, 0.4389, 0.5581], ["O", 0.5892, 0.4507, 0.193], ["O", 0.6331, 0.541, 0.6905], ["Si", 0.7245, 0.4547, 0.185], ["O", 0.962, 0.2258, 0.0431], ["O", 0.2839, 0.9428, 0.2401]]}, "structure_after_r2scan": {"lattice_angstrom": [[11.327, -0.254, -0.444], [-0.254, 12.121, -0.059], [-0.444, -0.059, 11.298]], "sites_fractional": [["O", 0.121, 0.0574, 0.1298], ["Al", 0.4748, 0.3588, 0.2279], ["O", 0.4457, 0.2761, 0.997], ["O", 0.6743, 0.1716, 0.6616], ["Al", 0.0619, 0.2621, 0.9262], ["O", 0.8663, 0.0094, 0.1272], ["Si", 0.9377, 0.87, 0.3859], ["Si", 0.1043, 0.654, 0.7817], ["Si", 0.6874, 0.5082, 0.5848], ["O", 0.2972, 0.3668, 0.7752], ["O", 0.0411, 0.4015, 0.896], ["Al", 0.3367, 0.5827, 0.9097], ["O", 0.0543, 0.424, 0.1575], ["Si", 0.4697, 0.1733, 0.0844], ["O", 0.9104, 0.0827, 0.6056], ["Si", 0.0675, 0.5548, 0.2049], ["Al", 0.2029, 0.955, 0.3662], ["Al", 0.9172, 0.9402, 0.6486], ["O", 0.5858, 0.9518, 0.2425], ["Si", 0.1267, 0.5094, 0.462], ["O", 0.1214, 0.7537, 0.6972], ["O", 0.6533, 0.378, 0.6082], ["O", 0.5714, 0.0969, 0.0421], ["O", 0.2328, 0.5952, 0.7888], ["O", 0.7065, 0.9217, 0.9764], ["Si", 0.3524, 0.8428, 0.9737], ["O", 0.6619, 0.0168, 0.5189], ["O", 0.0489, 0.9464, 0.3462], ["Si", 0.8308, 0.8922, 0.0639], ["O", 0.8146, 0.5008, 0.5303], ["O", 0.5988, 0.5582, 0.4819], ["Si", 0.3021, 0.1357, 0.5395], ["O", 0.9636, 0.8518, 0.5318], ["O", 0.2532, 0.0867, 0.4125], ["O", 0.3211, 0.4703, 0.0013], ["O", 0.1525, 0.7675, 0.1447], ["O", 0.2007, 0.5874, 0.5571], ["Al", 0.8503, 0.69, 0.2143], ["Si", 0.2465, 0.0092, 0.1135], ["O", 0.3464, 0.0991, 0.0848], ["O", 0.9544, 0.2097, 0.2519], ["Al", 0.599, 0.6126, 0.8197], ["Al", 0.0348, 0.7438, 0.0358], ["O", 0.9367, 0.8432, 0.9975], ["Al", 0.9266, 0.3244, 0.1437], ["Al", 0.1171, 0.8528, 0.5948], ["Si", 0.7379, 0.44, 0.9231], ["O", 0.4659, 0.8764, 0.0642], ["O", 0.8124, 0.9235, 0.3703], ["O", 0.6386, 0.527, 0.9383], ["O", 0.8529, 0.2795, 0.498], ["Al", 0.5641, 0.0482, 0.6252], ["O", 0.3845, 0.6309, 0.4244], ["O", 0.1978, 0.15, 0.6242], ["Al", 0.0686, 0.1089, 0.6852], ["Al", 0.8444, 0.2402, 0.3452], ["O", 0.9729, 0.6321, 0.1301], ["O", 0.8486, 0.5057, 0.8734], ["O", 0.0059, 0.5626, 0.7301], ["O", 0.4075, 0.4846, 0.5929], ["Al", 0.3255, 0.3352, 0.9221], ["Al", 0.4765, 0.8171, 0.7435], ["O", 0.2438, 0.9156, 0.0065], ["Al", 0.595, 0.9638, 0.0814], ["Al", 0.3793, 0.3473, 0.6572], ["O", 0.4433, 0.5939, 0.8058], ["O", 0.3429, 0.2696, 0.515], ["O", 0.3706, 0.8427, 0.8381], ["O", 0.9036, 0.3709, 0.6998], ["O", 0.3978, 0.7359, 0.6303], ["O", 0.8169, 0.36, 0.2606], ["Si", 0.4592, 0.5286, 0.4639], ["O", 0.7731, 0.5684, 0.2265], ["Al", 0.2185, 0.4092, 0.1042], ["Al", 0.311, 0.3399, 0.3772], ["O", 0.4187, 0.0777, 0.5936], ["O", 0.9346, 0.7494, 0.3296], ["O", 0.8171, 0.8989, 0.7439], ["O", 0.0758, 0.9638, 0.6855], ["O", 0.2073, 0.5684, 0.1614], ["Al", 0.363, 0.7678, 0.4769], ["O", 0.7763, 0.7942, 0.1408], ["Al", 0.9821, 0.1081, 0.14], ["Al", 0.3274, 0.5992, 0.6645], ["O", 0.7466, 0.1353, 0.3765], ["Al", 0.6944, 0.8848, 0.8178], ["O", 0.0508, 0.1689, 0.816], ["Al", 0.7757, 0.1376, 0.544], ["O", 0.2013, 0.2926, 0.0041], ["O", 0.5681, 0.942, 0.7321], ["O", 0.378, 0.74, 0.2267], ["O", 0.3131, 0.3503, 0.2178], ["Si", 0.9546, 0.4599, 0.8025], ["O", 0.4513, 0.8661, 0.4148], ["O", 0.066, 0.5728, 0.3443], ["Si", 0.6333, 0.2917, 0.7143], ["O", 0.2244, 0.8494, 0.4834], ["O", 0.5039, 0.2211, 0.2187], ["O", 0.0239, 0.4327, 0.5148], ["O", 0.0833, 0.6796, 0.9165], ["Si", 0.2673, 0.6974, 0.145], ["O", 0.7886, 0.4013, 0.0602], ["O", 0.2016, 0.4202, 0.4018], ["Al", 0.4414, 0.8754, 0.2617], ["O", 0.4517, 0.4166, 0.3783], ["O", 0.7016, 0.3308, 0.8412], ["Al", 0.6869, 0.9954, 0.3663], ["O", 0.4955, 0.2785, 0.7245], ["O", 0.6057, 0.7588, 0.8184], ["O", 0.3208, 0.7044, 0.0067], ["Si", 0.8993, 0.3989, 0.5606], ["O", 0.5925, 0.4329, 0.1821], ["O", 0.6779, 0.577, 0.7027], ["Si", 0.731, 0.4482, 0.1866], ["O", 0.9645, 0.2254, 0.0384], ["O", 0.2953, 0.947, 0.2389]]}, "run_times": ["r²SCAN and HSE06 on the channel's crystal in our DFT code (8 atoms): 85 s on 16 vCPUs (Intel Xeon).", "melt, quench and vibrations of the glass with PET-MAD, 6 runs (116 atoms): 2,317 to 2,415 s each on 4 vCPUs (AMD EPYC).", "r²SCAN relaxation of the glass in our DFT code, 6 runs (116 atoms): 118 to 211 s each on 16 vCPUs (AMD EPYC, Intel Xeon).", "levels of the glass in our DFT code, once with HSE06 and twice with dielectric-dependent PBE0, 6 runs (116 atoms): 167 to 314 s each on 16 vCPUs (AMD EPYC, Intel Xeon).", "melt and quench of the insulator on the channel with PET-MAD, 10 runs (254 atoms): 779 to 1,832 s each on 16 vCPUs (AMD EPYC, Intel Xeon).", "r²SCAN relaxation of the stack in our DFT code, 10 runs (254 atoms): 167 to 515 s each on 16 vCPUs (AMD EPYC, Intel Xeon)."]}